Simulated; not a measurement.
{"formula": "Y3ONSe2", "space_group": "C2/m", "property": "dielectric response", "method": {"name": "r²SCAN perturbation theory, at 0 K", "program": "dft", "known_error": "In our tests against measurements, in r²SCAN, electronic permittivities of main-group and closed-shell compounds were typically 4% too high (65 crystals), and static ones under 20 were 4% off (85, mostly measured at room temperature)."}, "notes": ["The indices and the reflectance, at normal incidence, hold well below the gap and above the vibrations, and the polarisability is by Clausius and Mossotti's relation. A single permittivity is a mean over directions, and the single index and the reflectance follow from the mean electronic permittivity. The principal indices are listed lowest first, and the birefringence is their spread.", "Tensors have x along a and y in the plane of a and b, and a Born tensor is that of the atom at its site's listed position, with a row for each direction of the field. An element's sites are numbered in the structure's order.", "The listed frequencies are harmonic, at Γ and transverse, with each degenerate set given once. Stability away from Γ wasn't calculated.", "The remaining notes are on the crystal's structure and ground state.", "The gap in r²SCAN is typically 20 to 30% too narrow, by our tests."], "caution": "Some of these results are doubtful; see the notes after them.", "values": {"static_permittivity": 14.9, "electronic_permittivity": 5.92, "ionic_permittivity": 8.94, "refractive_index": 2.43, "principal_refractive_indices": [2.389, 2.439, 2.471], "birefringence": 0.082, "reflectance_below_the_gap": 0.174, "electronic_polarisability_Å3_per_formula_unit": 21.6, "static_permittivity_tensor": [[16.2, 0, -0.9], [0, 15.3, 0], [-0.9, 0, 13.1]], "electronic_permittivity_tensor": [[5.83, 0, 0.12], [0, 6.11, 0], [0.12, 0, 5.83]], "born_charges_e": [{"site": "Y1", "mean": 3.92, "tensor": [[4.78, 0, 0.69], [0, 4.03, 0], [0.62, 0, 2.95]]}, {"site": "Y2", "mean": 3.46, "tensor": [[3.0, 0, -0.38], [0, 3.59, 0], [-0.37, 0, 3.8]]}, {"site": "Y3", "mean": 3.69, "tensor": [[3.66, 0, 0.03], [0, 3.7, 0], [0.09, 0, 3.73]]}, {"site": "O", "mean": -2.84, "tensor": [[-3.0, 0, 0.07], [0, -2.9, 0], [0.1, 0, -2.61]]}, {"site": "N", "mean": -3.53, "tensor": [[-4.28, 0, 0.24], [0, -3.27, 0], [0.31, 0, -3.04]]}, {"site": "Se1", "mean": -2.29, "tensor": [[-2.34, 0, -0.26], [0, -2.32, 0], [-0.45, 0, -2.21]]}, {"site": "Se2", "mean": -2.42, "tensor": [[-1.81, 0, -0.39], [0, -2.84, 0], [-0.3, 0, -2.62]]}], "infrared_active_frequencies_cm-1": [63, 105, 128, 134, 146, 163, 169, 174, 178, 186, 219, 259, 359, 369, 427, 430, 475, 613], "permittivity_that_each_adds": [1.59, 0.51, 0.45, 0.01, 0.25, 0.05, 0.2, 1.15, 0.67, 0.39, 0.59, 0.07, 1.3, 0.04, 0.05, 0.77, 0.57, 0.27], "other_optical_frequencies_cm-1": [73, 86, 92, 92, 101, 126, 137, 145, 155, 174, 177, 181, 204, 236, 247, 327, 392, 423, 430, 525, 610], "highest_polar_longitudinal_frequency_cm-1": 674}, "structure": {"cell": {"a": 15.497, "b": 3.902, "c": 9.721, "beta": 98.17}, "sites": [["Y", "4i", 0.0478, 0, 0.2573], ["Y", "4i", 0.1939, 0, 0.6751], ["Y", "4i", 0.393, 0, 0.0564], ["O", "4i", 0.4622, 0, 0.8627], ["N", "4i", 0.0948, 0, 0.8103], ["Se", "4i", 0.2145, 0, 0.1495], ["Se", "4i", 0.3695, 0, 0.5301]], "relaxed_in": "r²SCAN", "starting_structure": "a calculated one, made by putting other elements into a structure from the Materials Project or the Crystallography Open Database and relaxing it with the learned potential PET-OMat"}, "ground_state": {"method": "r²SCAN", "program": "dft", "energy_above_hull_meV_per_atom": 2, "magnetic_order": "none"}, "notes_on_the_results": {"notes": ["The k-mesh may be coarse for the vibrations. It wasn't refined further, since a small error in their forces would change the static permittivity by under 4%.", "Of the 8.94 that the ions add to the mean permittivity, 1.59 comes from the vibration at 63 cm⁻¹ (kinetic energy 85% Se and 14% Y), 1.30 from that at 359 cm⁻¹ (58% O, 31% N and 11% Y) and 1.15 from that at 174 cm⁻¹ (66% Y and 34% Se). The polar vibrations' mean frequency, weighted by what each adds and taken over inverse squares, is 122 cm⁻¹.", "The lowest optical vibration's kinetic energy is 85% Se and 14% Y, and the highest one's 88% N.", "The structure's symmetry forbids piezoelectricity."]}, "run_times": {"this_property": ["r²SCAN DFPT Γ-point phonons, permittivity and Born charges with their ground state (14 atoms, 60 k-points, further k-points of its own for the field's response): 76 s on 16 vCPUs (AMD EPYC)."]}}